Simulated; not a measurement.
{"formula": "Rb4Tb3BiS8", "space_group": "R-3m", "property": "refractive index and optical absorption", "method": {"name": "r²SCAN+rVV10 by independent particles, moved to HSE06's gap, without excitons, local fields, phonons or spin–orbit coupling", "program": "our DFT code", "known_error": "We have no test with 4f electrons held in the core, and in our tests on 54 other crystals with direct gaps over 1.2 eV, it missed the refractive index measured below the gap by 3% on average."}, "notes": ["If p, d or f levels of Bi form a band edge, spin–orbit coupling mixes them, which can brighten a weak or forbidden transition, though not one that parity forbids, and can shrink the spread between polarisations. The 4f electrons of Tb are held in the core, so every transition from or to them is missing, and the real crystal can absorb light below these onsets.", "Spin–orbit coupling, which is left out, narrows the band gap by an estimated 0.15 eV, and may move the onsets by as much.", "The onsets share the error of HSE06's gap. In our tests on six semiconductors with 4f electrons in the core, HSE06's gap was narrower than the measured one, mostly an edge of absorption, by 0.35 eV on average and by up to 0.6.", "The remaining notes are on the crystal's structure and ground state.", "Tb is calculated as trivalent, with its 4f electrons held in the core, so their moment and levels are left out. Its PAW file is pslibrary's, regenerated with an added f projector that was set by agreement with VASP.", "The gap in r²SCAN+rVV10 is usually too narrow, but the 4f levels that are left out, above all Pr's and Tb's, can really lie inside a wide gap, and make the real one narrower still.", "With spin–orbit coupling a gap in r²SCAN+rVV10 is usually too narrow, so it needn't be nearer the real one than the gap without.", "The ground state's values with spin–orbit coupling are our DFT code's without it, plus the changes that VASP finds in r²SCAN, since our DFT code can't add it with our PAW files that hold 4f electrons in the core."], "caution": "The crystal's structure or ground state is in some doubt; see the notes after the results.", "values": {"refractive_index_at_long_wavelengths": 2.27, "electronic_permittivity": 5.14, "refractive_index_at_589_nm": 2.39, "refractive_index_at_589_nm_by_polarisation": {"across c": 2.44, "along c": 2.27}, "birefringence_at_long_wavelengths": 0.131, "birefringence_at_589_nm": 0.169, "abbe_number": 14, "onset_of_direct_absorption_at_1_per_μm_eV": 3.62, "onset_above_band_gap_eV": 0.5, "onset_of_direct_absorption_at_10_per_μm_eV": 4.02, "direct_absorption_at_589_nm_per_μm": 0, "efficiency_of_an_ideal_solar_cell_0.5_μm_thick_by_direct_absorption_percent": 0.7}, "structure": {"cell": {"a": 8.166, "c": 22.824}, "sites": [["Rb", "3a", 0, 0, 0], ["Rb", "9e", 0.5, 0, 0], ["Tb", "9d", 0.5, 0, 0.5], ["Bi", "3b", 0, 0, 0.5], ["S", "6c", 0, 0, 0.2314], ["S", "18h", 0.1636, 0.8364, 0.101]], "relaxed_in": "r²SCAN+rVV10", "starting_structure": "a calculated one from the Alexandria database"}, "ground_state": {"method": "r²SCAN+rVV10", "program": "our DFT code", "energy_above_hull_meV_per_atom": 1, "magnetic_order_without_4f_moments": "none"}, "notes_on_the_results": {"notes": ["Every transition is moved up by 0.62 eV, which makes the least direct gap 3.53 eV, as in HSE06. The band gap in HSE06 is 3.12 eV, and without phonons nothing is absorbed between the two. The calculated cell is nearly 4 copies of a smaller one, whose bands it folds together, so the least direct gap here may be an indirect gap of that smaller cell.", "The transition across r²SCAN+rVV10's least direct gap, at Γ in this cell's folded zone, is weak: its Kane energy 2|p|²/m is 0.57 eV, as a mean over polarisations (0.80 across c and 0.10 along c). Several states lie at each end, and the Kane energy is summed over those at one end. The first transition at that point whose mean Kane energy is 1 eV or more lies 0.57 eV higher.", "Some polarisation reaches 1 per μm at 3.58 eV, and at 3.88 eV all of them do, a spread of 0.30 eV. By axis, it is first reached at 3.58 eV across c and 3.88 eV along c.", "Up to 11 eV, the mean ε₂, smoothed by 0.1 eV, has peaks of 7.9 at 5.6 eV and 6.5 at 7.2 eV.", "Sunlight (AM1.5G) offers 1.3 mA/cm² above the band gap of 3.12 eV, of which a film 500 nm thick on a mirror, with no reflection at its front, absorbs 0.3 by direct transitions. With only the radiative loss of a perfect absorber with that gap, a film's efficiency would be 0.7%.", "The remaining notes are on the crystal's structure and ground state.", "The ground state's band edges weren't searched for again with spin–orbit coupling, so its gap with that may be too wide."]}, "run_times": {"this_property": ["Our DFT code, HSE06 single point with band energies (16 atoms, 25 k-points, bands at 5 k-points): 3.2 min on 16 vCPUs (Intel Xeon).", "Our DFT code, r²SCAN+rVV10 single point with independent-particle optics (16 atoms, 50 k-points, 160 bands, k·p interpolation between the k-points): 2.5 min on 4 vCPUs (Intel Xeon).", "Our DFT code, r²SCAN+rVV10 single point with independent-particle optics (16 atoms, 50 k-points, 1 k-point for the optics, 49 empty bands): 75 s on 4 vCPUs (Intel Xeon).", "Together these used 66 vCPU-minutes."]}}